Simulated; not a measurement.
{"formula": "CH3ClN4O4", "space_group": "P2_1/c", "property": "electric field gradients and quadrupole couplings", "method": {"name": "r²SCAN+rVV10", "program": "dft", "known_error": "In our tests on 74 crystals, 83 quadrupole couplings of various elements lay typically 10% from the measured ones, and within 25% four times in five, though small ones can be far off."}, "notes": ["The gradients are for atoms at rest. Vzz is the tensor's principal value of largest size. A coupling is the size of eQVzz/h, for the isotope's tabulated quadrupole moment Q (Stone, IAEA, INDC(NDS)-0833, 2021). A site's number counts its element's sites in the structure's order.", "Our tests had no ²H, and no ¹⁴N in a molecule. Where water or a CH₃, NH₃ or NH₄ group turns, a measured coupling is an average, and can be far smaller.", "The remaining notes are on the crystal's structure and ground state.", "In a crystal of molecules, the gap in r²SCAN+rVV10 was typically 35 to 45% narrower than by G₀W₀ in our tests."], "caution": "Some of these results are doubtful; see the notes after them.", "values": {"sites": {"C": {"Vzz_1e21_V_per_m2": -2.86, "asymmetry": 0.72}, "H1": {"Vzz_1e21_V_per_m2": 2.83, "asymmetry": 0.05, "isotope": "2H", "quadrupole_coupling_size_MHz": 0.196, "highest_NQR_line_MHz": 0.149}, "H2": {"Vzz_1e21_V_per_m2": 2.69, "asymmetry": 0.16, "isotope": "2H", "quadrupole_coupling_size_MHz": 0.186, "highest_NQR_line_MHz": 0.147}, "H3": {"Vzz_1e21_V_per_m2": 2.83, "asymmetry": 0.13, "isotope": "2H", "quadrupole_coupling_size_MHz": 0.196, "highest_NQR_line_MHz": 0.153}, "N1": {"Vzz_1e21_V_per_m2": 5.13, "asymmetry": 0.57, "isotope": "14N", "quadrupole_coupling_size_MHz": 2.53, "highest_NQR_line_MHz": 2.26}, "N2": {"Vzz_1e21_V_per_m2": 5.09, "asymmetry": 0.58, "isotope": "14N", "quadrupole_coupling_size_MHz": 2.52, "highest_NQR_line_MHz": 2.25}, "N3": {"Vzz_1e21_V_per_m2": -9.88, "asymmetry": 0.49, "isotope": "14N", "quadrupole_coupling_size_MHz": 4.88, "highest_NQR_line_MHz": 4.26}, "N4": {"Vzz_1e21_V_per_m2": -9.65, "asymmetry": 0.52, "isotope": "14N", "quadrupole_coupling_size_MHz": 4.77, "highest_NQR_line_MHz": 4.2}, "Cl": {"Vzz_1e21_V_per_m2": -0.42, "asymmetry": 0.83, "Vzz_axis": "at 22° to its shortest bond (to O)", "isotope": "35Cl", "quadrupole_coupling_size_MHz": 0.828, "highest_NQR_line_MHz": 0.459}, "O1": {"Vzz_1e21_V_per_m2": 19.7, "asymmetry": 0.08, "isotope": "17O", "quadrupole_coupling_size_MHz": 12.2, "highest_NQR_line_MHz": 3.65}, "O2": {"Vzz_1e21_V_per_m2": 19.4, "asymmetry": 0.02, "isotope": "17O", "quadrupole_coupling_size_MHz": 12.0, "highest_NQR_line_MHz": 3.61}, "O3": {"Vzz_1e21_V_per_m2": 19.4, "asymmetry": 0.02, "isotope": "17O", "quadrupole_coupling_size_MHz": 12.0, "highest_NQR_line_MHz": 3.59}, "O4": {"Vzz_1e21_V_per_m2": 19.7, "asymmetry": 0.04, "isotope": "17O", "quadrupole_coupling_size_MHz": 12.2, "highest_NQR_line_MHz": 3.66}}}, "structure": {"cell": {"a": 4.814, "b": 7.301, "c": 15.54, "beta": 104.17}, "sites": [["C", "4e", 0.0855, 0.2153, 0.1175], ["H", "4e", 0.129, 0.7225, 0.4238], ["H", "4e", 0.134, 0.5566, 0.6673], ["H", "4e", 0.2654, 0.0198, 0.6118], ["N", "4e", 0.2168, 0.0715, 0.1605], ["N", "4e", 0.2786, 0.1529, 0.634], ["N", "4e", 0.488, 0.1149, 0.2018], ["N", "4e", 0.4743, 0.7168, 0.8146], ["Cl", "4e", 0.292, 0.2272, 0.408], ["O", "4e", 0.1081, 0.2405, 0.8198], ["O", "4e", 0.2095, 0.058, 0.4431], ["O", "4e", 0.2622, 0.1214, 0.9648], ["O", "4e", 0.4115, 0.7141, 0.0977]], "relaxed_in": "r²SCAN+rVV10", "starting_structure": "a measured one from the Crystallography Open Database"}, "ground_state": {"method": "r²SCAN+rVV10", "program": "dft", "energy_above_hull_meV_per_atom": 684, "magnetic_order": "none"}, "notes_on_the_results": {"notes": ["By Löwdin's projections, Cl's p orbital along the axis of Vzz holds 1.00 electrons, and the two across it 1.01 each on average. These counts move charge from anions to cations, so they compare only between sites with like neighbours, and to about 0.03 electron. In our tests an imbalance of under 0.2 electron followed the gradient poorly.", "Where the asymmetry is near 1, Vzz's sign and axis say little.", "The remaining notes are on the crystal's structure and ground state.", "Its volume ends 5% smaller than in the measured structure from which it began. The calculation leaves out thermal and zero-point expansion."]}, "run_times": {"this_property": ["r²SCAN+rVV10 single point with electric field gradients (52 atoms, 72 k-points): 29 s on 16 vCPUs (Intel Xeon).", "r²SCAN+rVV10 single point (52 atoms, 72 k-points): 31 s on 16 vCPUs (AMD EPYC).", "Together these used 16 vCPU-minutes."]}}